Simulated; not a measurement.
{"step": "Si2Cl6* → SiCl2SiCl3* + Cl*", "covered_by": "dmap*, 3 in the cell, or 1.9 a nm²", "abbreviations": {"dmap": "1-dimethylamino-2-propoxide, C5H12NO"}, "face": "NiSi(111)", "about": "Part of a network of reactions for the thermal atomic layer deposition of NiSi on itself. The slab was cut from the crystal at rev-vdW-DF2's lattice (a = 5.156, b = 3.364, c = 5.600 Å), and is 8.2 Å thick, with its lowest 57% of atoms held and Ni and Si outermost. In rev-vdW-DF2 it had the lowest surface energy, by only 1 to 3%, of 39 endings of 9 low-index faces that aren't polar, each in its smallest cell, at chemical potentials midway between those of the film's equilibria with its two neighbouring solids. In rev-vdW-DF2's tests of this slab with Cl, CO and an adatom, a finer k-mesh than the energies' moved an energy of adsorption by up to 0.01 eV (0.8%), a wider cell (where the site was the same) by 0.009 eV (0.7%), and more held layers by 0.03 eV (2.3%), where the percentages are of those energies' mean size.", "method": "Plane-wave PAW DFT in our DFT code. rev-vdW-DF2 made the structures and vibrations, from starts that learned potentials proposed, and r²SCAN+rVV10, optB88-vdW and RPBE are single points on those structures. optB88-vdW is close kin to rev-vdW-DF2, so their agreement shows little. RPBE has no dispersion, so it binds large fragments too weakly, to the slab and to each other. A star marks what is adsorbed. Energies are electronic, with no zero-point energy unless they say so. PET-MAD ran with D3 dispersion. The slab is Ni56Si64, with its lowest 68 atoms held, in a cell of 1.54 nm² by 30 Å, with a dipole correction. Its k-mesh is 2×2 shifted for structures and 3×3 shifted for energies, which are extrapolated from a Gaussian smearing of 0.2 eV. Each energy had a search for lower electronic states. rev-vdW-DF2's also tested for a magnet, and the other methods have spin only where it found one. In a bond or a structure the slab's atoms are marked (s) and the layer's (l), and z is from the slab's highest atom under the layer alone. Atoms count as bonded within 1.22 times the sum of their covalent radii plus 0.1 Å, and hollows of different stacking aren't told apart. Wavenumbers are with the slab held still, so by the reduced mass the stretch of a bond to one of its atoms is too low, by up to about half where that atom is much the lighter. The layer is held still too, so the stretch of a heavy atom's bond to one of its light atoms can be several times too low. The layer's copies are spectators, and whatever the equation names is added to them. Every structure has that same count, which stay whole on the slab but are arranged anew, and its energy is taken against the layer alone, as its own search arranged it, which needn't be the lowest way. What is added can squeeze the spectators into the rest of a small cell, which can cost more than on a wide face at this coverage. Only a metal atom that is added, bare or in a complex, may bond to spectators, and not if one of its ligands is their like. Any other bond to one counts as another species, and so as another step. Whether such a layer would form, or last at a process's temperature, isn't tested here. Each reactant and product is at its lowest found, in a cell of its own with the whole layer. But Si2Cl6* was sought by landing the free molecule, so a lower form may lie behind a barrier. A path may pass through such a form, and the values still count from the given one.", "the_layer_alone_in_rev-vdW-DF2": {"copies_by_their_bonds": {"N to 1 Si; O to 1 Si": 3}}, "search": "The learned potential PET-MAD began 18 scans and 40 guesses with the bonds half made, tried tops in 80 further arrangements of the spectators, and refined the lowest. DFT tried 2 of its lowest paths, and a lower one may exist. Moves between sites, of the spectators too, are taken to be faster than the step.", "known_errors": ["Against 15 barriers of small molecules on Ru, Rh, Ir and NiAl, derived from measurements (three are those of functionals that match molecular beams, one of them RPBE), the mean absolute error was 0.41 eV (46% of the mean size) in rev-vdW-DF2, 0.50 (55%) in r²SCAN+rVV10, 0.35 (39%) in optB88-vdW and 0.16 (18%) in RPBE. On average rev-vdW-DF2 put the 7 from the gas 0.56 eV (77%) too low, the 5 splittings on the surface 0.29 eV (31%) too low and the 3 recombinations 0.28 eV (22%) too high. In rev-vdW-DF2, 29 differences between them of over 0.2 eV (0.87 on average) were 58% off, and 86% had the right sign. So rev-vdW-DF2 missed our pass mark (0.2 eV and 25%, with differences under 50% off and 85% right in sign). RPBE met it. Trends between faces are barely tested. No measured case had a halogen, a precursor or a large ligand, or was on Mo or a silicide.", "That check is of clean faces. Among spectators only two values were checked, water's binding among O on Ru and CO's barrier to burning among O on Rh (with 0.44 of a layer, against the measured 0.5), and the mean absolute error was 0.18 eV (20% of the mean size) in rev-vdW-DF2, 0.33 (37%) in r²SCAN+rVV10, 0.18 (21%) in optB88-vdW and 0.27 (30%) in RPBE. These are too few for a pass.", "A lower arrangement may exist. A fragment that is no step's reactant has seldom had such a start.", "Of 161 random states and tops on covered faces, a search twice as long from another seed found one lower by over 0.1 eV for 29 (18%), by 1.12 eV at most, and only a higher one for 25. It found one for 1 of the 2 that had none.", "In 14 random cases with no spin in the narrower cells, VASP's r²SCAN+rVV10 gave the saddles' heights over their two ends within 0.008 eV of this program's on average (1.0% of their mean size), and 0.04 eV at worst."], "outcome": "The top is a saddle that was converged on DFT's forces, with a negative curvature along its mode. DFT relaxations from its two sides gave the structures before and after it. Those could stop at 0.05 eV/Å, so either may be a shelf and no true minimum. The saddle's mode hardly changes the reacting Si–Cl distance, so it's mainly another motion, such as a turn, a slide or an approach to the slab.", "top_above_the_reactants_eV": {"covered": {"rev-vdW-DF2": 0.49, "r²SCAN+rVV10": 0.53, "optB88-vdW": 0.35, "RPBE": 1.36, "range": "1.01 eV, 148% of their mean size (0.18 eV without RPBE)"}, "clean": {"rev-vdW-DF2": 0.41, "r²SCAN+rVV10": 0.53, "optB88-vdW": 0.45, "RPBE": 0.88}}, "top_above_the_free_molecule_eV": {"covered": {"rev-vdW-DF2": -0.08, "r²SCAN+rVV10": -0.05, "optB88-vdW": -0.45, "RPBE": 1.78, "range": "2.23 eV, 378% of their mean size (0.40 eV without RPBE)", "signs": "differ, but only by RPBE's"}, "clean": {"rev-vdW-DF2": -0.13, "r²SCAN+rVV10": -0.05, "optB88-vdW": -0.26, "RPBE": 1.27}}, "rise_of_the_top_from_the_clean_face_eV": {"rev-vdW-DF2": 0.05, "r²SCAN+rVV10": 0.0, "optB88-vdW": -0.19, "RPBE": 0.51, "range": "0.70 eV, 373% of their mean size (0.24 eV without RPBE)", "signs": "differ"}, "rates": {"about": "By transition-state theory, at kT/h over the highest in free energy of the top and the two sides, with no tunnelling, diffusion or count of equivalent paths. Where two fragments meet, a constant is per site, and is to be multiplied by both coverages. The adsorbate's atoms vibrate harmonically on a rigid slab, with imaginary modes and those under 50 cm⁻¹ raised to that, which understates the entropy of what is loosely bound. They leave out the layer's own vibrations and the entropy of its arrangements. The products apart have no energy here, so no rise to them is counted.", "°C": [200, 300, 400], "forward": {"rev-vdW-DF2_zero_point_change_to_the_top_eV": -0.02, "rev-vdW-DF2_prefactor_over_the_top_at_300_°C_per_s": "8.3e+11", "log10_rate_constant_per_s": {"rev-vdW-DF2": [7.0, 7.8, 8.5], "r²SCAN+rVV10": [6.5, 7.4, 8.1], "optB88-vdW": [8.4, 9.0, 9.5], "RPBE": [-2.3, 0.2, 1.9], "range": [10.7, 8.8, 7.6], "range_without_RPBE": [1.9, 1.6, 1.4]}}, "from_the_gas": {"about": "Of an ideal gas that is trapped at every collision, and then either leaves or takes this step, on 15 sites a nm². It assumes a free way to where the path begins, which may be a ready hole in the layer, so the real chance may be orders of magnitude lower.", "collisions_per_site_and_s_at_10_Pa": [4900.0, 4500.0, 4100.0], "log10_chance_per_collision_if_the_way_in_is_free": {"rev-vdW-DF2": [-4.7, -4.7, -4.6], "r²SCAN+rVV10": [-5.1, -5.0, -4.9], "optB88-vdW": [-0.9, -1.5, -1.9], "RPBE": [-24.5, -21.0, -18.5], "range": [23.6, 19.5, 16.6], "range_without_RPBE": [4.2, 3.5, 3.0]}}}, "in_rev-vdW-DF2": {"apart": {"Si2Cl6*": "it lies clear of the slab", "Cl*": "Cl to 1 Si"}, "along_the_path": {"before": {"eV_against_the_top_on_the_structures_mesh": -0.4, "parting_Si2–Cl4_Å": 2.04, "bonded": "it lies clear of the slab"}, "top": {"eV_against_the_top_on_the_structures_mesh": 0.0, "parting_Si2–Cl4_Å": 2.1, "bonded": "no bond to the slab"}, "after": {"eV_against_the_top_on_the_structures_mesh": -0.52, "parting_Si2–Cl4_Å": 3.53, "bonded": "Si to 1 Si; Cl to 1 Ni and 1 Si"}}, "at_the_top": {"bonds_to_the_slab_Å": "none, and the nearest contact is 3.10 Å", "own_bonds_Å": {"Cl1–Si2": 2.17, "Si2–Cl3": 2.08, "Si2–Cl4": 2.1, "Si2–Si5": 2.37, "Si5–Cl6": 2.07, "Si5–Cl7": 2.06, "Si5–Cl8": 2.07}, "bader_charge_e": -0.4, "bader_charges_e": {"Cl1": -0.72, "Si2": 1.95, "Cl3": -0.72, "Cl4": -0.72, "Si5": 2.02, "Cl6": -0.72, "Cl7": -0.75, "Cl8": -0.73}, "work_function_eV": {"the_layer_alone": 2.56, "with_it": 4.0}, "wavenumbers_cm-1": "72i 38 41 52 57 60 71 86 99 110 122 140 144 175 184 208 223 288 365 409 527 536 538 550", "to_the_nearest_spectators_Å": ["Cl4–H(l) 2.80", "Cl3–O(l) 3.08", "Cl3–C(l) 3.16"], "structure_Å": "Cl1 0.00 0.00 5.25; Si2 0.63 -0.62 3.27; Cl3 -0.24 -2.51 3.30; Cl4 -0.23 1.04 2.33; Si5 2.82 -0.89 4.15; Cl6 2.76 -2.20 5.75; Cl7 4.18 -1.69 2.83; Cl8 3.62 0.89 4.84; H(l) -1.76 3.36 2.61; O(l) -2.32 -1.37 1.34; C(l) 1.98 -4.71 2.83"}}, "notes": ["Some of the clean face's values are from a cell of another width.", "In RPBE the reactant lies above the free molecule at this structure, so barriers and rates from that state mean little there."], "run_times": ["a search for a fragment's layers with the learned potential PET-MAD (272 atoms): 9,160 s on 16 vCPUs (AMD EPYC).", "anneals by molecular dynamics, and relaxations with a learned potential, and not DFT (177 atoms): 153 s on one shared H100.", "relaxations with a learned potential, and not DFT (177 atoms): 2 s on one shared H100.", "rev-vdW-DF2 relaxation of a slab in our DFT code, 4 runs (177 atoms): 172 to 348 s each on 16 vCPUs (AMD EPYC).", "rev-vdW-DF2 single point on a slab in our DFT code, with a search for lower electronic states, 3 runs (177 to 185 atoms): 82 to 1,260 s each on 16 vCPUs (AMD EPYC, Intel Xeon).", "a search for a fragment's poses with the learned potential PET-MAD (128 atoms): 609 s on 16 vCPUs (AMD EPYC).", "a search for a step's saddles with the learned potential PET-MAD, 2 runs (128 to 185 atoms): 1,497 to 5,013 s each on 16 vCPUs (AMD EPYC).", "a search for a fragment's poses among spectators with the learned potential PET-MAD (185 atoms): 725 s on 16 vCPUs (AMD EPYC).", "rev-vdW-DF2 search for a saddle and its ends in our DFT code, with the learned potential PET-MAD choosing the steps (185 atoms): 1,594 s on 16 vCPUs (AMD EPYC).", "r²SCAN+rVV10 single point on a slab in our DFT code, with a search for lower electronic states, 2 runs (177 to 185 atoms): 420 to 434 s each on 16 vCPUs (AMD EPYC).", "optB88-vdW single point on a slab in our DFT code, with a search for lower electronic states, 2 runs (177 to 185 atoms): 154 to 207 s each on 16 vCPUs (AMD EPYC).", "RPBE single point on a slab in our DFT code, with a search for lower electronic states, 2 runs (177 to 185 atoms): 103 to 135 s each on 16 vCPUs (AMD EPYC).", "rev-vdW-DF2 force constants of an adsorbate by finite differences in our DFT code, 2 runs (185 atoms): 1,196 to 1,829 s each on 16 vCPUs (Intel Xeon)."]}